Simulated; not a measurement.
{"material": "Ruddlesden–Popper Ba₄Sn₃O₁₀, stress-free", "wanted": "its permittivity, soft modes and gap, as a capacitor's dielectric", "series": ["Ruddlesden–Popper A₄Sn₃O₁₀, stress-free: A changes", "Ruddlesden–Popper Ba₄M₃O₁₀, stress-free: M changes", "Ruddlesden–Popper Baₙ₊₁SnₙO₃ₙ₊₁, stress-free: n changes"], "method": "Plane-wave PAW DFT in VASP 6.6.1 (a patched build, r10), at 0 K and without spin, in a neutral periodic cell, Ba₈Sn₆O₂₀. It has a cutoff of 600 eV, mostly the GW potentials, a correction for Pulay stress, and 16 k-points, moved a quarter of a step off Γ. The learned potential PET-MAD searched for distortions from 34 shaken starts, and PBEsol relaxed its lowest minimum. Each functional relaxed the atoms and the lattice itself, and went on downhill wherever a vibration at Γ was unstable, alone or with a strain, whose stiffness was taken from the learned potential. So only distortions with this cell's period were tried. Force constants are by central differences: along all 99 directions in PBEsol, and along the soft and polar ones (19 in r²SCAN+rVV10 and 19 in the LDA) in the others, with PBEsol's between the rest. Optical permittivities and Born charges are by perturbation theory, which VASP doesn't have for meta-GGAs. So each permittivity that is labelled r²SCAN+rVV10 has that functional's structure and forces, but PBEsol's optical part and Born charges on that structure. For fields of 1 MV/cm, the atoms are relaxed at fixed strain under the field's forces on their zero-field Born charges, with the symmetry that the field leaves. Gaps are on a finer mesh through Γ. A hybrid's is for the r²SCAN+rVV10 structure, as PBEsol's gap there plus the hybrid's change from it on a coarse mesh. The dielectric-dependent hybrid is PBE0 with its share of exact exchange set to 1 over PBEsol's mean optical permittivity there.", "definitions": "Permittivities are relative and at fixed strain, for one domain with classical ions at 0 K, and have no part from moving walls, hopping defects or carriers. a, b and c are the conventional axes of the ideal Ruddlesden–Popper structure, as this cell deforms them. Where it shears them, values along a, b and c are along the three perpendicular directions that lie nearest to them. A mean is a third of the trace. A numerical range is for every force constant being 0.1 eV/Å² stiffer or softer, and a permittivity is given as over a value where a direction that carries a dipole is too flat to resolve. The permittivity between two fields is the change in electric displacement over the change in field, each applied to the relaxed cell. An axis's soft mode is the lowest transverse vibration that gives at least a tenth of the ions' permittivity along it, or else the one that gives most. Where several give about a tenth, a slight change in the forces can change which that is. A negative frequency is an imaginary one. A polar distortion is one that allows a polarisation which the ions on their ideal sites wouldn't, and may be only a dopant's off-centring. Shifts are from the nearest ideal sites, less the anions' mean shift. Their polarisation has no part from the electrons, and includes that of the atoms that move around a dopant or vacancy, which isn't ferroelectricity. Space groups hold within 0.012 Å, and coordinations are Hoppe's effective ones. A cell's framework is the bonds of the cations on Sn's sites, up to 1.3 times each one's mean length. The cell counts as its phase while it keeps most of the ideal framework's bonds, gains few others, and keeps roughly its shape, so it may be tilted, distorted, or rebuilt around a dopant.", "known_errors": ["Against measurements, where the first method is judged by marks that were set beforehand. In these checks alone, a cell with any polar distortion counts as having a 1/ε of 0, since none of the measured crystals is ferroelectric.", "1/ε of zirconates, hafnates, scandates and like perovskites at room temperature, in r²SCAN+rVV10, PBEsol and the LDA: 22 values are off by a mean 10%, 13% and 11%, or with signs −2.5%, −8% and −2.3% (mark 20%). That passes.", "1/ε between undoped oxides or their axes, in r²SCAN+rVV10, PBEsol and the LDA: 20 changes are off by 23%, 24% and 26% of their mean size (mark 50%); the sign is right in 20, 20 and 20 of 20 (mark 80%). That passes. Scored again afterwards, with each polar cell's own permittivity: 20 changes are off by 24%, 26% and 26% of their mean size; the sign is right in 20, 19 and 20 of 20.", "The permittivity in a field has no check against measurements for such oxides.", "Undoped oxides' soft modes at room temperature, in r²SCAN+rVV10, PBEsol and the LDA: 11 values are off by a mean 17%, 27% and 15%, or with signs −14%, −27% and −9% (mark 15%). That misses.", "Undoped oxides' lattice constants at room temperature, in r²SCAN+rVV10, PBEsol and the LDA: 12 values are off by a mean 0.2%, 0.3% and 1.2%, or with signs −0.2%, −0.3% and −1.2% (mark 0.5%). That passes.", "Undoped oxides' optical permittivity, which for the first method is PBEsol's on its structure, in r²SCAN+rVV10, PBEsol and the LDA: 7 values are off by a mean 15%, 16% and 15%, or with signs 15%, 16% and 15% (mark 10%). That misses.", "Undoped oxides' gaps, mostly optical ones, in HSE06, the dielectric-dependent hybrid, r²SCAN+rVV10, PBEsol and the LDA: 18 values are off by a mean 8%, 6%, 29%, 42% and 40%, or with signs −2.6%, 3.0%, −29%, −42% and −40% (mark 10%); 11 changes are off by 38%, 20%, 38%, 48% and 43% of their mean size (mark 50%); the sign is right in 10, 11, 10, 9 and 10 of 11 (mark 80%). That passes.", "A ferroelectric cell's permittivity is that of one frozen domain. So a dopant or strain that makes it more polar can lower it here, and yet raise it at room temperature, by bringing the Curie point nearer. No such permittivity has a check against measurements.", "A finer k-mesh moved a soft mode's force constant by up to 0.1 eV/Å² in rutile, anatase and SrTiO₃, which is about 3% of a permittivity of 100, and 30% of one of 1,000. Equivalent axes can differ by as much. Four cases were repeated whole on finer meshes, which moved their gaps by under 1%.", "In the first 63 repeats in Quantum ESPRESSO, with other potentials, PBEsol's 1/ε differed by a median 3%. Soft crystals differed more: KTaO₃'s permittivity was about 330 here and 2,500 there, and BaO's 109 and 75.", "The learned potential slightly favours polar forms. Of the first 135 cells that were searched again from another seed, two ended lower, by 1 and 4 meV per formula unit. "], "static_permittivity_along_a_b_c": {"r²SCAN+rVV10": [18.5, 18.5, 15.0], "PBEsol": [22.2, 22.2, 17.0], "LDA": [20.6, 20.6, 16.1]}, "mean_static_permittivity": {"r²SCAN+rVV10": 17.3, "PBEsol": 20.4, "LDA": 19.1}, "optical_permittivity_along_a_b_c": {"PBEsol on the r²SCAN+rVV10 structure": [4.66, 4.66, 4.69], "PBEsol": [4.67, 4.67, 4.71], "LDA": [4.56, 4.56, 4.62]}, "along b (the most polarisable axis in PBEsol)": {"static_permittivity's_numerical_range": {"r²SCAN+rVV10": [18.2, 18.8], "PBEsol": [21.7, 22.7], "LDA": [20.2, 21.0]}, "permittivity_between_fields_of_±1_MV_per_cm": {"r²SCAN+rVV10": 18.4, "PBEsol": 22.2, "LDA": 20.5}, "polarisation_gained_in_each_field_uC_per_cm2": {"r²SCAN+rVV10": [1.54, 1.54], "PBEsol": [1.88, 1.88], "LDA": [1.73, 1.73]}, "energy_stored_in_each_field_J_per_cm3": {"r²SCAN+rVV10": [0.77, 0.77], "PBEsol": [0.94, 0.94], "LDA": [0.86, 0.86]}}, "soft_mode_along_a_b_c_per_cm": {"r²SCAN+rVV10": [133, 133, 144], "PBEsol": [120, 120, 134], "LDA": [127, 127, 142]}, "its_share_of_the_ions'_permittivity": {"r²SCAN+rVV10": [0.31, 0.31, 0.4], "PBEsol": [0.45, 0.45, 0.44], "LDA": [0.42, 0.42, 0.42]}, "the_cell's_lowest_and_highest_optical_vibration_per_cm": {"PBEsol": [39, 729]}, "gap_eV": {"r²SCAN+rVV10": 2.25, "PBEsol": 1.53, "LDA": 1.82, "HSE06": 3.23, "dielectric-dependent hybrid": 3.61}, "dielectric-dependent_hybrid's_share_of_exact_exchange": 0.214, "space_group": {"r²SCAN+rVV10": "I4/mmm", "PBEsol": "I4/mmm", "LDA": "I4/mmm"}, "a_b_c_A": {"r²SCAN+rVV10": [4.131, 4.131, 29.745], "PBEsol": [4.135, 4.135, 29.635], "LDA": [4.095, 4.095, 29.381]}, "angles_deg": {"r²SCAN+rVV10": [90.0, 90.0, 90.0], "PBEsol": [90.0, 90.0, 90.0], "LDA": [90.0, 90.0, 90.0]}, "volume_per_formula_unit_A3": {"r²SCAN+rVV10": 253.81, "PBEsol": 253.32, "LDA": 246.4}, "mean_polar_shift_of_Sn_along_a_b_c_A": {"r²SCAN+rVV10": [0.0, 0.0, 0.0], "PBEsol": [0.0, 0.0, 0.0], "LDA": [0.0, 0.0, 0.0]}, "mean_angle_at_the_anions_that_join_octahedra_deg": {"r²SCAN+rVV10": 179.3, "PBEsol": 179.1, "LDA": 179.1}, "what_explains_them_in_r²SCAN+rVV10": {"by_element": {"Ba": {"mean_bond_A": 2.876, "shortest_bond_A": 2.638, "coordination": 10.4, "largest_shift_A": 0.04, "mean_PBEsol_born_charge_along_a_b_c_e": [2.69, 2.69, 2.86]}, "Sn": {"mean_bond_A": 2.065, "shortest_bond_A": 2.059, "coordination": 6.0, "largest_shift_A": 0.02, "mean_PBEsol_born_charge_along_a_b_c_e": [4.44, 4.44, 4.07]}, "O": {"largest_shift_A": 0.02, "mean_PBEsol_born_charge_along_a_b_c_e": [-2.41, -2.41, -2.37]}}, "framework's_bonds": {"ideal": 36, "lost": 0, "new": 0}, "valence_edge": {"over_the_mean_potential_at_the_oxygen_cores_eV": 121.77, "elements'_shares": {"O": 0.99}}, "conduction_edge": {"over_the_mean_potential_at_the_oxygen_cores_eV": 124.02, "elements'_shares": {"Sn": 0.6, "O": 0.38}}}, "r²SCAN+rVV10_structure": {"cell_A": [[4.131, 4.131, 0.0], [4.131, -4.131, 0.0], [-2.066, -2.066, -14.872]], "fractional_positions": {"Ba": "0.2033 0.5000 0.4065; 0.0687 0.5000 0.1374; 0.7033 0.0000 0.4065; 0.2967 0.0000 0.5935; 0.5687 0.0000 0.1374; 0.4313 0.0000 0.8626; 0.7967 0.5000 0.5935; 0.9313 0.5000 0.8626", "Sn": "0.3612 0.5000 0.7223; 0.1388 0.0000 0.2777; 0.8612 0.0000 0.7223; 0.0000 0.0000 0.0000; 0.6388 0.5000 0.2777; 0.5000 0.5000 0.0000", "O": "0.1121 0.2500 0.7241; 0.1121 0.7500 0.7241; 0.2919 0.5000 0.5839; 0.4308 0.5000 0.8615; 0.3879 0.2500 0.2759; 0.6121 0.2500 0.7241; 0.2081 0.0000 0.4161; 0.7919 0.0000 0.5839; 0.0692 0.0000 0.1385; 0.9308 0.0000 0.8615; 0.2500 0.2500 0.0000; 0.3879 0.7500 0.2759; 0.6121 0.7500 0.7241; 0.2500 0.7500 0.0000; 0.8879 0.7500 0.2759; 0.8879 0.2500 0.2759; 0.7081 0.5000 0.4161; 0.5692 0.5000 0.1385; 0.7500 0.7500 0.0000; 0.7500 0.2500 0.0000"}}, "run_times": ["a search with the learned potential PET-MAD, 3 runs (16 to 34 atoms): 40 to 89 s each on 16 vCPUs (AMD EPYC, Intel Xeon).", "PBEsol relaxation in VASP, 2 runs (34 atoms): 456 to 695 s each on 32 vCPUs (AMD EPYC).", "PBEsol forces on displaced atoms in VASP, 2 runs (34 atoms): 1,964 to 2,615 s each on 32 vCPUs (AMD EPYC).", "r²SCAN+rVV10 relaxation in VASP (34 atoms): 2,459 s on 32 vCPUs (AMD EPYC).", "PBEsol permittivity and Born charges by perturbation theory in VASP, 2 runs (34 atoms): 3,148 to 3,704 s each on 32 vCPUs (AMD EPYC).", "r²SCAN+rVV10 forces on displaced atoms in VASP, 4 runs (34 atoms): 1,051 to 1,794 s each on 32 vCPUs (AMD EPYC, Intel Xeon).", "r²SCAN+rVV10 relaxation under constant forces in VASP (34 atoms): 1,601 s on 32 vCPUs (AMD EPYC).", "r²SCAN+rVV10 levels on a fine mesh in VASP (34 atoms): 535 s on 32 vCPUs (AMD EPYC).", "PBEsol relaxation under constant forces in VASP (34 atoms): 387 s on 32 vCPUs (AMD EPYC).", "PBEsol levels on a fine mesh in VASP, 2 runs (34 atoms): 347 to 391 s each on 32 vCPUs (AMD EPYC).", "LDA relaxation in VASP (34 atoms): 833 s on 32 vCPUs (AMD EPYC).", "LDA forces on displaced atoms in VASP, 2 runs (34 atoms): 462 to 848 s each on 32 vCPUs (AMD EPYC, Intel Xeon).", "LDA permittivity and Born charges by perturbation theory in VASP (34 atoms): 2,296 s on 32 vCPUs (AMD EPYC).", "LDA relaxation under constant forces in VASP (34 atoms): 516 s on 32 vCPUs (AMD EPYC).", "LDA levels on a fine mesh in VASP (34 atoms): 351 s on 32 vCPUs (AMD EPYC).", "HSE06 single point in VASP, 3 runs (16 to 34 atoms): 446 to 2,166 s each on 32 vCPUs (AMD EPYC).", "dielectric-dependent hybrid single point in VASP (34 atoms): 1,251 s on 32 vCPUs (AMD EPYC).", "PBEsol relaxation in VASP, 5 runs (16 to 20 atoms): 140 to 409 s each on 16 vCPUs (AMD EPYC).", "PBEsol forces on displaced atoms in VASP, 3 runs (16 to 20 atoms): 486 to 769 s each on 16 vCPUs (AMD EPYC).", "r²SCAN+rVV10 relaxation in VASP, 2 runs (16 to 20 atoms): 1,218 to 1,662 s each on 16 vCPUs (AMD EPYC).", "PBEsol permittivity and Born charges by perturbation theory in VASP, 2 runs (16 to 20 atoms): 1,070 to 1,086 s each on 16 vCPUs (AMD EPYC).", "r²SCAN+rVV10 forces on displaced atoms in VASP, 4 runs (16 to 20 atoms): 663 to 1,448 s each on 16 vCPUs (AMD EPYC).", "LDA relaxation in VASP, 2 runs (16 to 20 atoms): 287 to 349 s each on 16 vCPUs (AMD EPYC).", "LDA forces on displaced atoms in VASP, 2 runs (16 to 20 atoms): 438 to 439 s each on 16 vCPUs (AMD EPYC).", "PBEsol levels on a fine mesh in VASP, 2 runs (16 to 20 atoms): 127 to 188 s each on 16 vCPUs (AMD EPYC, Intel Xeon)."]}